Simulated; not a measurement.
{"material": "amorphous SiO₂/largely crystalline HfO₂ with an oxide layer of 50% V and 50% Zr", "family": "dipole layers between amorphous silica and largely crystalline hafnia", "design": {"dopant": "V", "codopant": "Zr", "share": 50}, "added_cations_1e14_per_cm2": {"V": 3.63, "Zr": 3.63}, "method": "Learned potentials made this structure. NEP89 quenched the two films, and PET-MAD relaxed them, and then, with every mass set to 25 u, melted the middle of the stack at 5000 K, held it at 3200 K for 4.5 ps, cooled it to 1400 K in 9 ps and then to 100 K, and relaxed it. r²SCAN at 500 eV (PAW, Γ point, dipole correction) then relaxed it for up to 12 steps, towards 0.12 eV/Å. Atoms tagged 0 stayed where the potentials put them, and those tagged 2 moved as one body. The undoped stacks' and crystalline oxides' values were calculated beforehand in the DFT code, with the same PAW files. A threshold shift is the vacuum step of a blank, which is the same stack with a layer of HfO₂, less this stack's.", "check_against_measurements": "This method missed its check: for six elements, differences between mean shifts were 0.32 V off, where 0.25 was allowed and predicting no change gives 0.44. That supports a large change's direction, and not its size. The other quantities are unchecked. No measured shift was compared for V. No measured shift was compared for Zr.", "limits": "There is no silicon channel, gate metal or fixed charge, and the layer was put at the interface by hand. The potentials have no explicit long-range electrostatics. PET-MAD's energies favour large dipoles more than r²SCAN's do, so it probably exaggerates differences between layers. The slab's free faces can set its gap. The melt's height is fixed by an assumed volume for each oxide, which the added thickness mostly repeats.", "note": "This is one small glass. Its step scatters from glass to glass by 0.6 to 1.2 V, depending on the layer, so only the mean of many is a prediction. A state's shares are as the DFT code divides it among the atoms, and another division would give other shares.", "zero_of_the_shifts": "The blank only adds HfO₂ to HfO₂, which should shift nothing, yet its vacuum step lies 0.26 ± 0.05 V from that of the stack with no layer, for an unknown cause. So the zero of these shifts is unsure by about that much, and those from the blank were mostly more negative than the measured ones. This layer's mean shift is negative from the blank and positive from the stack with no layer, so the calculation doesn't show which way it moves a threshold.", "threshold_shift_of_all_cells_V": {"mean": -0.211, "standard_error": 0.069, "cells": 127, "mean_from_the_stack_with_no_layer": 0.052}, "r2SCAN": {"vacuum_step_hafnia_less_silica_eV": -1.407, "slab_gap_eV": 2.165, "highest_filled_state_shares": {"Si": 0.0, "O": 0.94, "Hf": 0.06, "Zr": 0.0, "V": 0.0}, "lowest_empty_state_shares": {"Si": 0.0, "O": 0.26, "Hf": 0.01, "Zr": 0.01, "V": 0.71}, "threshold_shift_V": 0.002, "largest_force_left_eV_per_angstrom": 0.117, "dopants": {"V": {"effective_coordination_number": 3.99, "oxygen_bond_angstrom": 1.725, "share_of_its_oxygens_on_Si": 0.0, "share_of_its_oxygens_on_Hf": 0.5}, "Zr": {"effective_coordination_number": 5.03, "oxygen_bond_angstrom": 2.071, "share_of_its_oxygens_on_Si": 0.05, "share_of_its_oxygens_on_Hf": 0.75}}, "Si_O_Si_bridges": 47, "oxygens_on_one_Si": 3, "O_O_bonds": 0}, "structure_from_the_learned_potentials": {"cell_angstrom": [10.5, 10.5, 29.0], "elements": "Si O Si O O Si Si O Si O O O O Si O Si O O O O Si O Si O O Si Si Si O O O O Si O O Si O O O Si O O O Si O Si O O O O O O O Si Si O O O O O O O Si Si Si O Si O O Si O O O Hf O O O Hf Hf O Hf O O O O O O O O O O Hf O O O Hf O O O Hf O O O O O Hf O O O Hf O Hf O Hf Hf O Hf O O O O O Hf Hf O Hf Hf O O O Hf O Hf Hf O O Hf O O O Hf O Hf Hf Zr O O V O O V O O O Zr O O O O V O O Zr O O V Zr O O O", "tags": "00001100011011111111101000011110101011010100110101001100111000000000110012211121221212212221111111212211222122122122121112221111221221122122211111111111111111111111111111", "positions_angstrom": [[4.75, 7.036, 8.37], [2.42, 5.132, 5.624], [0.911, 1.338, 5.888], [9.968, 1.146, 5.12], [8.455, 0.654, 11.719], [7.359, 5.693, 9.119], [4.015, 5.354, 6.001], [6.361, 6.863, 8.58], [9.177, 10.267, 5.552], [10.263, 7.997, 9.632], [5.74, 0.483, 11.534], [8.077, 5.046, 7.722], [4.492, 8.419, 19.507], [4.319, 0.543, 10.74], [6.406, 4.507, 9.784], [0.201, 8.06, 11.216], [3.096, 4.326, 9.919], [0.432, 7.528, 16.034], [4.568, 0.683, 9.14], [2.155, 8.81, 9.026], [1.713, 4.661, 9.13], [4.184, 5.686, 7.61], [2.953, 8.371, 10.369], [8.884, 2.545, 7.834], [4.571, 6.675, 5.213], [6.017, 2.934, 5.976], [1.333, 4.062, 6.217], [7.094, 1.24, 11.101], [7.946, 1.538, 17.318], [7.108, 5.093, 12.389], [3.542, 9.684, 11.09], [9.097, 10.41, 7.192], [0.565, 3.266, 11.527], [2.568, 8.235, 5.232], [3.521, 1.882, 11.14], [8.727, 3.839, 6.861], [8.78, 5.755, 13.849], [7.063, 1.277, 9.475], [7.56, 3.459, 5.772], [8.233, 6.503, 12.202], [10.188, 4.301, 6.224], [7.046, 2.773, 11.698], [1.618, 2.688, 5.382], [0.97, 7.788, 8.585], [1.439, 6.224, 8.792], [9.974, 0.491, 11.139], [4.386, 8.223, 7.309], [9.739, 3.674, 12.3], [6.209, 0.022, 7.228], [9.809, 0.592, 9.551], [0.701, 8.116, 7.05], [10.209, 9.089, 5.032], [0.542, 3.982, 10.057], [3.362, 3.482, 11.272], [6.171, 10.5, 5.598], [0.667, 1.459, 7.488], [8.126, 6.262, 10.456], [4.741, 4.077, 11.872], [4.111, 7.349, 9.843], [5.818, 1.536, 5.137], [7.659, 10.104, 5.022], [1.819, 3.884, 7.739], [4.148, 8.184, 5.686], [5.887, 1.155, 8.338], [1.2, 8.951, 5.746], [4.926, 4.071, 5.584], [9.696, 1.158, 8.078], [5.078, 9.391, 5.097], [9.797, 7.094, 12.102], [6.259, 4.171, 11.344], [1.77, 10.483, 5.758], [5.759, 2.565, 7.547], [9.509, 7.633, 20.296], [4.314, 2.57, 23.553], [0.313, 9.574, 21.965], [6.786, 4.202, 20.392], [7.967, 9.794, 15.687], [1.355, 7.838, 17.755], [6.98, 7.82, 22.45], [1.154, 5.37, 13.988], [4.316, 6.069, 23.552], [3.17, 0.821, 23.975], [8.198, 9.506, 18.903], [5.613, 7.819, 23.923], [3.068, 6.725, 17.748], [0.316, 6.072, 21.965], [5.564, 9.573, 21.967], [2.857, 9.308, 17.638], [0.361, 4.32, 23.92], [8.09, 2.57, 22.162], [8.092, 6.071, 22.16], [2.576, 4.888, 18.63], [6.764, 7.818, 20.416], [1.571, 8.356, 20.042], [0.702, 6.071, 18.555], [6.026, 6.014, 19.835], [9.767, 3.535, 15.098], [5.852, 6.515, 17.869], [8.42, 4.321, 23.973], [9.904, 5.723, 19.991], [5.561, 2.572, 21.966], [3.172, 7.821, 23.974], [0.047, 9.603, 11.681], [7.412, 2.189, 14.425], [0.31, 2.569, 21.962], [9.565, 2.569, 23.55], [3.169, 4.321, 23.978], [5.802, 9.729, 17.609], [5.611, 4.319, 23.922], [9.568, 9.57, 23.553], [7.013, 0.922, 20.373], [9.565, 6.069, 23.55], [0.364, 0.822, 23.922], [6.764, 8.471, 14.609], [1.729, 4.321, 22.449], [2.842, 9.571, 22.163], [8.318, 3.717, 13.613], [5.564, 6.07, 21.965], [0.518, 2.676, 17.597], [4.21, 4.898, 19.809], [1.812, 2.664, 14.963], [8.422, 0.822, 23.977], [4.316, 9.571, 23.552], [6.979, 0.821, 22.452], [1.607, 4.863, 16.384], [10.038, 9.461, 20.024], [3.0, 9.779, 19.598], [1.32, 4.42, 20.319], [2.839, 2.571, 22.164], [2.843, 6.07, 22.163], [4.638, 2.696, 19.903], [5.612, 0.822, 23.924], [1.728, 0.82, 22.448], [4.603, 8.091, 17.308], [7.987, 5.932, 18.891], [8.091, 9.571, 22.169], [1.73, 7.82, 22.449], [1.57, 0.688, 20.336], [8.422, 7.818, 23.976], [0.363, 7.822, 23.921], [6.978, 4.32, 22.449], [4.443, 0.642, 19.911], [6.21, 9.651, 19.61], [0.676, 2.462, 19.695], [9.014, 10.348, 17.268], [10.347, 0.85, 15.78], [4.087, 4.322, 17.25], [0.332, 2.407, 15.935], [9.028, 5.041, 16.901], [5.948, 2.668, 18.524], [4.981, 3.971, 15.947], [5.828, 10.174, 14.391], [9.606, 1.103, 19.469], [7.965, 7.185, 16.108], [6.529, 0.969, 15.666], [5.193, 7.706, 15.462], [7.314, 7.69, 12.838], [9.42, 3.705, 19.704], [1.812, 7.692, 11.331], [7.56, 5.898, 17.117], [4.944, 2.297, 15.805], [6.586, 4.681, 16.017], [7.855, 2.412, 19.266], [0.523, 1.646, 11.534], [3.906, 4.637, 14.653], [2.181, 4.402, 14.874], [10.114, 5.889, 15.382], [2.762, 2.82, 19.043], [2.025, 3.665, 12.187], [0.196, 9.495, 18.103]]}, "structure_after_r2SCAN": {"cell_angstrom": [10.5, 10.5, 29.0], "elements": "Si O Si O O Si Si O Si O O O O Si O Si O O O O Si O Si O O Si Si Si O O O O Si O O Si O O O Si O O O Si O Si O O O O O O O Si Si O O O O O O O Si Si Si O Si O O Si O O O Hf O O O Hf Hf O Hf O O O O O O O O O O Hf O O O Hf O O O Hf O O O O O Hf O O O Hf O Hf O Hf Hf O Hf O O O O O Hf Hf O Hf Hf O O O Hf O Hf Hf O O Hf O O O Hf O Hf Hf Zr O O V O O V O O O Zr O O O O V O O Zr O O V Zr O O O", "tags": "00001100011011111111101000011110101011010100110101001100111000000000110012211121221212212221111111212211222122122122121112221111221221122122211111111111111111111111111111", "positions_angstrom": [[4.75, 7.036, 8.37], [2.42, 5.132, 5.624], [0.911, 1.338, 5.888], [9.968, 1.146, 5.12], [8.419, 0.691, 11.722], [7.353, 5.688, 9.098], [4.015, 5.354, 6.001], [6.361, 6.863, 8.58], [9.177, 10.267, 5.552], [10.266, 8.053, 9.616], [5.697, 0.593, 11.519], [8.077, 5.046, 7.722], [4.418, 8.781, 19.218], [4.28, 0.577, 10.724], [6.35, 4.535, 9.737], [0.194, 8.129, 11.199], [3.07, 4.348, 9.914], [0.353, 7.852, 15.754], [4.556, 0.707, 9.129], [2.164, 8.806, 9.014], [1.695, 4.67, 9.119], [4.184, 5.686, 7.61], [2.955, 8.378, 10.363], [8.884, 2.545, 7.834], [4.571, 6.675, 5.213], [6.017, 2.934, 5.976], [1.333, 4.062, 6.217], [7.074, 1.298, 11.085], [7.87, 1.855, 17.109], [6.969, 5.199, 12.325], [3.562, 9.686, 11.078], [9.097, 10.41, 7.192], [0.507, 3.33, 11.512], [2.568, 8.235, 5.232], [3.401, 1.874, 11.097], [8.727, 3.839, 6.861], [8.671, 5.893, 13.698], [7.066, 1.281, 9.462], [7.56, 3.459, 5.772], [8.17, 6.608, 12.13], [10.188, 4.301, 6.224], [7.055, 2.849, 11.631], [1.618, 2.688, 5.382], [0.97, 7.788, 8.585], [1.42, 6.227, 8.783], [9.944, 0.544, 11.149], [4.386, 8.223, 7.309], [9.673, 3.777, 12.238], [6.209, 0.022, 7.228], [9.8, 0.624, 9.56], [0.701, 8.116, 7.05], [10.209, 9.089, 5.032], [0.512, 3.997, 10.023], [3.302, 3.476, 11.252], [6.171, 10.5, 5.598], [0.667, 1.459, 7.488], [8.145, 6.248, 10.415], [4.7, 4.017, 11.84], [4.106, 7.343, 9.841], [5.818, 1.536, 5.137], [7.659, 10.104, 5.022], [1.819, 3.884, 7.739], [4.148, 8.184, 5.686], [5.887, 1.155, 8.338], [1.2, 8.951, 5.746], [4.926, 4.071, 5.584], [9.696, 1.158, 8.078], [5.078, 9.391, 5.097], [9.742, 7.209, 12.062], [6.197, 4.213, 11.294], [1.77, 10.483, 5.758], [5.759, 2.565, 7.547], [9.414, 7.983, 20.037], [4.218, 2.934, 23.286], [0.218, 9.938, 21.698], [6.663, 4.528, 20.117], [7.854, 10.056, 15.499], [1.26, 8.186, 17.475], [6.884, 8.184, 22.183], [1.027, 5.623, 13.728], [4.221, 6.433, 23.285], [3.075, 1.185, 23.708], [8.095, 9.873, 18.643], [5.517, 8.182, 23.656], [2.981, 7.077, 17.456], [0.22, 6.436, 21.698], [5.468, 9.936, 21.699], [2.763, 9.658, 17.377], [0.265, 4.684, 23.652], [7.994, 2.934, 21.894], [7.996, 6.434, 21.892], [2.488, 5.238, 18.365], [6.672, 8.183, 20.149], [1.501, 8.705, 19.802], [0.607, 6.436, 18.278], [5.948, 6.378, 19.563], [9.708, 3.781, 14.968], [5.793, 6.892, 17.603], [8.324, 4.684, 23.706], [9.818, 6.079, 19.716], [5.466, 2.935, 21.699], [3.076, 8.185, 23.707], [0.057, 9.669, 11.676], [7.318, 2.379, 14.385], [0.215, 2.933, 21.695], [9.47, 2.933, 23.282], [3.074, 4.685, 23.71], [5.672, 10.149, 17.325], [5.516, 4.683, 23.655], [9.472, 9.933, 23.286], [6.913, 1.296, 20.11], [9.469, 6.433, 23.283], [0.268, 1.185, 23.655], [6.688, 8.769, 14.37], [1.633, 4.684, 22.182], [2.746, 9.935, 21.896], [8.216, 3.854, 13.521], [5.468, 6.434, 21.698], [0.468, 3.029, 17.392], [4.133, 5.272, 19.511], [1.797, 2.962, 14.81], [8.326, 1.186, 23.71], [4.22, 9.934, 23.284], [6.883, 1.184, 22.184], [1.512, 5.211, 16.131], [9.93, 9.81, 19.773], [2.91, 10.131, 19.338], [1.229, 4.791, 20.052], [2.743, 2.935, 21.897], [2.747, 6.433, 21.896], [4.581, 3.057, 19.632], [5.516, 1.186, 23.657], [1.633, 1.184, 22.18], [4.5, 8.43, 17.051], [7.885, 6.258, 18.639], [7.995, 9.935, 21.902], [1.635, 8.184, 22.181], [1.486, 1.04, 20.071], [8.326, 8.181, 23.709], [0.267, 8.185, 23.654], [6.882, 4.684, 22.181], [4.356, 1.0, 19.635], [6.128, 10.024, 19.343], [0.597, 2.815, 19.462], [8.95, 10.696, 16.994], [10.334, 1.118, 15.584], [3.992, 4.662, 16.982], [0.312, 2.686, 15.739], [8.956, 5.348, 16.7], [5.857, 2.999, 18.22], [4.886, 4.312, 15.677], [5.703, 10.461, 14.228], [9.52, 1.464, 19.241], [7.934, 7.45, 15.808], [6.303, 1.202, 15.602], [5.142, 8.002, 15.238], [7.247, 7.85, 12.655], [9.328, 4.065, 19.458], [1.796, 7.73, 11.321], [7.473, 6.205, 16.846], [4.805, 2.649, 15.504], [6.51, 5.001, 15.774], [7.781, 2.773, 19.008], [0.462, 1.714, 11.564], [3.818, 5.026, 14.399], [2.102, 4.719, 14.623], [10.046, 6.184, 15.182], [2.687, 3.187, 18.806], [1.976, 3.726, 12.171], [0.101, 9.812, 17.868]]}, "run_times": ["melt and quench of 2 cells with the learned potential PET-MAD, 64 runs (170 atoms): 2,926 to 6,431 s each on 4 vCPUs (AMD EPYC, Intel Xeon).", "r²SCAN relaxation, 128 runs (170 atoms): 110 to 1,240 s each on 16 vCPUs (AMD EPYC, Intel Xeon).", "HSE06 single point, 3 runs (170 atoms): 637 to 2,384 s each on 16 vCPUs (AMD EPYC, Intel Xeon)."]}